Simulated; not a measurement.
{"formula": "PaSnCl6", "space_group": "R-3", "property": "orbital make-up of the electronic states", "method": {"name": "r²SCAN+rVV10, with Löwdin's projections of the states", "program": "our DFT code", "known_error": "In our tests on 61 crystals, our DFT code and VASP agreed within 0.05 eV on a centre and 1 point on a share nine times in ten, but another choice of orbitals often changes a share by 10 to 60% of itself, and typically moves a centre by 0.1 eV, or by 0.3 for an early metal's d and 0.7 for a metal's p."}, "notes": ["Our DFT code projects the states on free atoms' orbitals, made orthogonal by Löwdin's method, and our own script averages over energy, so counts and shares are approximate.", "A shell's centre is the mean energy of the middle 80% of its filled states, over all its element's atoms, and its marks are the means around their 10% and 90% points. Its count includes its share of the bonds, so a formally empty shell has one too.", "Energies are from the valence-band top, and states are counted down to −12 eV, or −17 for Pa 6d, Sn 5s, Sn 5p and Cl 3p. A shell may have gaps between its marks, so its centre is a mean and needn't be a level. Weight in a distant band can pull a mark far out, and the centre too.", "In reality the 5f states of Pa are much changed by spin–orbit coupling and by correlation, which are left out, so their figures are only a rough guide.", "The shares of the highest filled and the lowest empty state are means over any states that are degenerate with them. Those within 0.3 eV can differ, since a flatter band nearby can outweigh that state.", "The rest of the states lies in shells that aren't named, such as most elements' outer s, or in no orbital, as between the atoms. Most metals' empty p shells aren't projected on, so their neighbours' counts and shares take in part of that weight.", "The d shell of Pa is wide enough to take in part of the neighbours' states, so its weight in the filled states can be too high.", "These states are calculated without spin–orbit coupling, which would split Sn 5p.", "The remaining notes are on the crystal's structure and ground state.", "Few compounds of Pa have been made, so a missing competing phase is likelier than usual.", "A partly filled 5f shell has several states in r²SCAN, and a calculation can end in one that is up to 0.1 eV per atom above the lowest, with another gap and another ranking of the magnetic orders.", "r²SCAN puts the filled 5f levels of protactinium too high and the empty ones too low, so the real gap may be much wider than r²SCAN's, as it was by 1.5 to 2 eV in our tests of three dioxides.", "With spin–orbit coupling a gap in r²SCAN+rVV10 is usually too narrow, so it needn't be nearer the real one than the gap without.", "r²SCAN+rVV10 can choose the wrong magnetic order, or give one to a crystal that really has none."], "caution": "The crystal's structure or ground state is in some doubt; see the notes after the results.", "values": {"filled_shells": {"Pa 6d": {"electrons_per_atom": 2.1, "centre_eV": null, "lower_mark_eV": null, "upper_mark_eV": -3.7}, "Pa 5f": {"electrons_per_atom": 1.8, "centre_eV": -1.49, "lower_mark_eV": -4.2, "upper_mark_eV": 0.0}, "Sn 5s": {"electrons_per_atom": 1.9, "centre_eV": -6.06, "lower_mark_eV": -8.7, "upper_mark_eV": -1.9}, "Sn 5p": {"electrons_per_atom": 1.2, "centre_eV": null, "lower_mark_eV": null, "upper_mark_eV": -4.2}, "Cl 3p": {"electrons_per_atom": 5.3, "centre_eV": -4.09, "lower_mark_eV": -5.4, "upper_mark_eV": -3.2}}, "shares_within_0.3_eV_of_the_valence_band_top_percent": {"Pa 5f": 100}, "shares_within_0.3_eV_of_the_conduction_band_bottom_percent": {"Pa 5f": 83, "Cl 3p": 8, "Sn 5p": 4, "Pa 6d": 1, "the rest": 4}, "shares_of_the_highest_filled_state_percent": {"Pa 5f": 100}, "shares_of_the_lowest_empty_state_percent": {"Pa 5f": 80, "Sn 5p": 12, "Cl 3p": 3, "the rest": 5}, "other_spins_edge_below_the_valence_band_top_eV": 1.8, "other_spins_edge_above_the_conduction_band_bottom_eV": 0.39, "top_and_bottom_have_opposite_spins": false}, "structure": {"cell": {"a": 6.614, "c": 18.759}, "sites": [["Pa", "3a", 0, 0, 0], ["Sn", "3b", 0, 0, 0.5], ["Cl", "18f", -0.0212, 0.3171, 0.0814]], "relaxed_in": "r²SCAN+rVV10", "starting_structure": "a calculated one from the Alexandria database"}, "ground_state": {"method": "r²SCAN+rVV10", "program": "our DFT code", "energy_above_hull_meV_per_atom": 40, "magnetic_order": "ferromagnetic", "kind_of_order_is_decided_in_this_method": false}, "notes_on_the_results": {"notes": ["Part of Pa 6d lies far down, among the s bands, which pull its lower mark down to −16.5 eV, and can pull its centre too, which comes out at −6.97 eV, so neither is given as a value.", "Part of Sn 5p lies far down, among the s bands, which pull its lower mark down to −16.1 eV, and can pull its centre too, which comes out at −6.59 eV, so neither is given as a value.", "The remaining notes are on the crystal's structure and ground state.", "The ground state's moments on protactinium are the spins alone, without the orbital moments that spin–orbit coupling brings. The real moments on protactinium, and their order, may be quite different, or they may vanish.", "The magnetic order is undecided, since the lowest states are too close to rank with confidence.", "The gap depends on the order: in r²SCAN+rVV10 and on the same k-points, another state, with opposed spins and no net moment, has a gap that is 0.10 eV wider."]}, "run_times": {"this_property": ["Our DFT code, r²SCAN+rVV10 single point with density of states (8 atoms, 5×5×5 k-mesh, 10×10×10 k-mesh for the density of states, spin-polarised): 48 s on 16 vCPUs (Intel Xeon)."]}}